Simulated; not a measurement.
{"molecule": "AlMe2(SH)", "what": "The cross section and rate for the ionisation of dimethyl(sulfanyl)aluminium by electrons, with its polarisability, in the gas", "formula": "C2H7AlS", "ligands": {"Me": "methyl", "SH": "sulfanyl"}, "about": "Each species is calculated as one molecule in vacuum, in its lowest form found. Molecules are chosen to fill series, and some have never been made.", "series": ["The ions of MMe2(SH), in the gas", "The ions of Al(SH)X2, in the gas", "The ions of AlMe2X, in the gas", "The ions of AlMeₙ(SH), in the gas", "The ions of AlMe₃₋ₙ(SH)ₙ, in the gas"], "method": {"structure": "The lowest form found of the neutral, a singlet, from starts that the learned potential OrbMol-v2 proposed. It was relaxed in ωB97X-D3(BJ), in PySCF.", "cross_section": "The binary-encounter-Bethe (BEB) model of Kim and Rudd (Phys. Rev. A 50, 3954), a formula with no fitted constant, on the binding and kinetic energies of Hartree–Fock orbitals from PySCF 2.15.1. Those are in def2-TZVP. The level with the largest share (96%) of the orbital that ωB97X-D3(BJ)'s ion lacks is moved to ωB97M-V's vertical ionisation energy, as is any that lies above that, and the others keep Hartree–Fock's energies, which are often too deep. The rates depend strongly on those levels, so they're rougher than the peak. It's the total over all the ions that a collision gives, but leaves out excitation followed by autoionisation. Orbitals of like energies are listed together. Atoms beyond Ne have that basis uncontracted, and SBKJC core potentials, after Huo and Kim (Chem. Phys. Lett. 319, 576). Ionisation from those cores is left out.", "on_G₀W₀'s_levels": "The same sum, on ωB97X-D3(BJ)'s orbitals in that basis, with their binding energies from PySCF's G₀W₀ (density-fitted, by analytic continuation), and with no level moved. Each estimates a band of the photoelectron spectrum, without spin–orbit coupling, though beyond about 20 eV a real band often breaks up into satellites. Levels that DFT puts deeper than 40 eV only keep DFT's energies, and are marked so. A level's make-up is Löwdin's, in the free atoms' orbitals.", "dipole_and_polarisability": "ωB97M-V without its VV10 term, in PySCF, with all electrons in x2c-TZVPPall and diffuse functions. The polarisability is the electronic part alone, from the dipole in small static fields."}, "checks_against_measurements": ["On 13 measured peak cross sections of main-group molecules (etchants, CO2 and halides of Si, Ga, Ge and Sn), BEB on Hartree–Fock's levels is off by a mean of 1.54 Å² (20.6%), and it misses the limits that were set beforehand (20% in values, 50% in their differences, and 85% of those with the right sign). Its mean signed error is -9.8%, and its largest is 3.71 Å². Its differences between related molecules are 38% off, and 10 of the 11 that are clearly not zero have the right sign. On those 13, BEB on G₀W₀'s levels is off by 22.7%, and misses the limits too. On 7 more (alcohols, oxides of nitrogen and C2H2), which are too few to judge, the two are off by 12.5% and 20.6%, or 16.1% and 19.5% with a rough value for SiMe4.", "The rates, and the cross sections away from the peak, aren't checked.", "On 240 measured photoelectron bands up to 20 eV, of 50 small closed-shell molecules with no metal (matched in order), G₀W₀ is off by a mean of 0.24 eV (1.6%) and at most 1.0 eV, which passes the limit of 3% that was set beforehand. On 58 measured first bands of closed shells, many with heavy atoms, G₀W₀ is off by a mean of 0.15 eV (1.3%) and at most 0.5 eV, which passes the limit of 3% that was set beforehand. Radicals' aren't checked.", "On 16 measured polarisabilities (of hydrides, halides, three metallocenes and OsO4), ωB97M-V is off by a mean of 0.31 Å³ (3.6%), which passes the limit of 6% that was set beforehand, as do its trends. It had no case like this one, so this counts as unchecked."], "vertical_ionisation_energy_eV": {"ωB97M-V": 9.81, "PBE0-D3(BJ)": 9.6, "r²SCAN-D4": 9.42, "B2GP-PLYP-D3(BJ)": 9.75, "CCSD(T)": 9.88}, "Hartree–Fock_orbitals_[binding_eV,kinetic_eV,electrons]": [[10.2, 16.8, 2, "moved to the ionisation energy"], [11.0, 24.2, 4], [13.6, 19.4, 2], [14.7, 24.4, 6], [15.0, 24.2, 2], [15.1, 19.0, 2], [25.0, 32.6, 2], [25.1, 28.1, 2], [25.8, 14.8, 2], [304.6, 435.9, 4]], "BEB_cross_section_Å²": {"10 eV": 0.0356, "12 eV": 0.662, "15 eV": 2.07, "20 eV": 5.41, "30 eV": 9.57, "50 eV": 12.6, "70 eV": 12.9, "100 eV": 12.2, "200 eV": 9.24, "500 eV": 5.22, "1000 eV": 3.12}, "its_peak": {"eV": 65, "Å²": 12.9}, "BEB_rate_coefficient_for_Maxwellian_electrons_m³_per_s": {"kT = 2 eV": {"value": 3.6e-16, "with_the_methods'_highest_and_lowest_ionisation_energies": [3.5e-16, 4.1e-16]}, "kT = 3 eV": {"value": 2.9e-15, "with_the_methods'_highest_and_lowest_ionisation_energies": [2.9e-15, 3.2e-15]}, "kT = 5 eV": {"value": 1.9e-14, "with_the_methods'_highest_and_lowest_ionisation_energies": [1.9e-14, 2e-14]}, "kT = 10 eV": {"value": 9.6e-14, "with_the_methods'_highest_and_lowest_ionisation_energies": [9.6e-14, 9.9e-14]}}, "on_G₀W₀'s_levels": {"G₀W₀_levels_[binding_eV,kinetic_eV,electrons,make-up]": [[9.9, 17.0, 2, "91% S 3p"], [10.4, 26.8, 2, "65% C 2p"], [10.7, 22.9, 2, "48% S 3p, 35% C 2p"], [13.0, 19.9, 2, "33% C 2p, 32% S 3p"], [14.0, 24.9, 6, "58% C 2p, 35% H 1s"], [14.2, 24.6, 2, "59% C 2p, 36% H 1s"], [14.4, 18.0, 2, "41% S 3p, 24% H 1s"], [22.1, 12.8, 2, "62% S 3s"], [22.1, 32.1, 4, "49% C 2s, 38% H 1s"], [278.8, 435.5, 4, "99% C 1s", "DFT's"]], "BEB_cross_section_Å²": {"10 eV": 0.0124, "12 eV": 0.781, "15 eV": 2.53, "20 eV": 6.11, "30 eV": 10.7, "50 eV": 13.7, "70 eV": 14.0, "100 eV": 13.1, "200 eV": 9.9, "500 eV": 5.57, "1000 eV": 3.32}, "its_peak": {"eV": 64, "Å²": 14.0}, "BEB_rate_coefficient_for_Maxwellian_electrons_m³_per_s": {"kT = 2 eV": 4.1e-16, "kT = 3 eV": 3.4e-15, "kT = 5 eV": 2.2e-14, "kT = 10 eV": 1.1e-13}, "agreement": "Its first level, at 9.93 eV, is 1% above ωB97M-V's vertical ionisation energy. Its peak is 9% above that on Hartree–Fock's levels, and its rate at kT = 3 eV is 15% above theirs."}, "in_ωB97M-V": {"dipole_moment_D": 1.63, "mean_polarisability_Å³": 11.1}, "atoms_in_ωB97X-D3(BJ)_Å": "Al 0.000 0.000 0.000; C 0.393 -0.741 -1.760; H -0.422 -1.367 -2.134; H 1.289 -1.372 -1.715; H 0.591 0.038 -2.501; C -1.289 -0.747 1.253; H -1.306 -0.211 2.206; H -2.302 -0.716 0.835; H -1.071 -1.799 1.463; S 1.094 1.776 0.659; H 1.799 1.893 -0.475", "run_times": ["ωB97X-D3(BJ) relaxations of a neutral species, with its vibrations, and its single points in four functionals and with spin–orbit coupling, and its ions at that structure, its Hartree–Fock orbitals and its dipole in small fields, in PySCF (11 atoms): 411 s on 4 vCPUs (AMD EPYC).", "ωB97X-D3(BJ) single points of a neutral and its cation, with the neutral's Hartree–Fock orbitals and G0W0 levels, in PySCF (11 atoms): 47 s on 4 vCPUs (AMD EPYC)."]}